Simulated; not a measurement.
{"formula": "Tl2AgMnBr5", "space_group": "Cmc2_1", "property": "Bader charges", "method": {"name": "r²SCAN+U+rVV10 (U = 1.7 eV on Mn), with Bader's analysis of the density", "program": "our DFT code", "known_error": "In our tests on over 100 crystals, our DFT code's and VASP's mean charges of an element differed by 0.01 e in the median, and by about 0.3 e at most, in perchlorates, where our DFT code's match a calculation with all the electrons."}, "notes": ["Sites are numbered by element in the order of the structure's list, and are given only where an element's atoms differ by 0.05 e or more.", "A Bader charge is not an oxidation state: in a salt it's usually smaller, and in an alloy it also counts how the atoms share the space.", "Our own script averages the atoms' charges, and gives any maximum of the density on a bond between two like atoms of a non-metal or metalloid to those atoms.", "The values leave out spin–orbit coupling.", "The remaining notes are on the crystal's structure and ground state.", "In our tests on five chlorides and bromides, the gap in r²SCAN with a U was up to 1.5 eV too narrow.", "With spin–orbit coupling a gap in r²SCAN+U+rVV10 is usually too narrow, so it needn't be nearer the real one than the gap without.", "r²SCAN+U+rVV10 can choose the wrong magnetic order, or give one to a crystal that really has none."], "caution": "The crystal's structure or ground state is in some doubt; see the notes after the results.", "structure": {"cell": {"a": 4.102, "b": 18.445, "c": 13.859}, "sites": [["Tl", "4a", 0, 0.1102, 0], ["Tl", "4a", 0, 0.1377, 0.3812], ["Ag", "4a", 0, 0.4905, 0.2338], ["Mn", "4a", 0, 0.2043, 0.6761], ["Br", "4a", 0, 0.0612, 0.6341], ["Br", "4a", 0, 0.2846, 0.0445], ["Br", "4a", 0, 0.3107, 0.3057], ["Br", "4a", 0, 0.3515, 0.6878], ["Br", "4a", 0, 0.492, 0.9188]], "relaxed_in": "r²SCAN+U+rVV10 (U = 1.7 eV on Mn)", "starting_structure": "a calculated one from the Alexandria database"}, "values": {"mean_charges_e": {"Tl": 0.69, "Ag": 0.47, "Mn": 1.36, "Br": -0.64}, "charges_of_unlike_sites_e": {"Br1": -0.57, "Br2": -0.69, "Br3": -0.7, "Br4": -0.67, "Br5": -0.58}, "mean_basin_volumes_Å3": {"Tl": 30.2, "Ag": 22.6, "Mn": 12.9, "Br": 33.3}}, "ground_state": {"method": "r²SCAN+U+rVV10", "program": "our DFT code", "energy_above_hull_meV_per_atom": 32, "magnetic_order": "antiferromagnetic"}, "notes_on_the_results": {"notes": ["The remaining notes are on the crystal's structure and ground state.", "The crystal's relaxation moved far from the starting structure.", "The ground state's band edges weren't searched for again with spin–orbit coupling, so its gap with that may be too wide."]}, "run_times": {"this_property": ["Our DFT code, r²SCAN+U+rVV10 single point with Bader charges (36 atoms, 40 k-points, spin-polarised): 3.0 min on 16 vCPUs (Intel Xeon)."]}}